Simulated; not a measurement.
{"formula": "Ba3Bi2TeO9", "space_group": "P-3c1", "property": "relaxed structure and ground state", "method": {"name": "PBE", "program": "VASP 6.6.1", "in_general": "The crystal is relaxed with density functional theory in VASP, a plane-wave PAW code, using PBE, a GGA functional, with spin. DFT starts from a learned potential's guess (PET-MAD or PET-OMat) where that lies near the starting structure, and from the starting structure too where the guess goes far. A few collinear magnetic orders are tried wherever a moment survives, and the relaxation keeps the starting symmetry unless such an order lowers it. All this is at 0 K, for perfectly ordered crystals, without zero-point energy, spin–orbit coupling, a Hubbard U or long-range dispersion forces. VASP gives the energies, forces and stresses, and our own optimiser moves the atoms and the cell, with the stress corrected for the finite cutoff.", "caveats": ["Spin–orbit coupling, which is left out, may narrow this gap. In our tests on 266 insulators with bismuth, pooled over methods from PBE and r²SCAN to hybrids and G₀W₀, it took 0.45 eV off the gap in the median, and up to 1.7."]}, "structure": {"cell": {"a": 6.262, "c": 15}, "sites": [["Ba", "2a", 0, 0, 0.25], ["Ba", "4d", "1/3", "2/3", 0.0807], ["Bi", "4d", "1/3", "2/3", 0.3318], ["Te", "2b", 0, 0, 0], ["O", "6f", 0.4383, 0, 0.25], ["O", "12g", 0.0723, 0.287, 0.9248]], "relaxed_in": "PBE", "starting_structure": "a measured one from the Crystallography Open Database", "before_relaxation": {"space_group": "P-3c1", "cell": {"a": 6.183, "c": 14.864}, "sites": [["Ba", "2a", 0, 0, 0.25], ["Ba", "4d", "1/3", "2/3", 0.081], ["Bi", "4d", "1/3", "2/3", 0.3314], ["Te", "2b", 0, 0, 0], ["O", "6f", 0.4543, 0, 0.25], ["O", "12g", 0.0866, 0.2882, 0.926]]}}, "values": {"volume_Å3_per_atom": 16.98, "density_g_per_cm3": 7.18, "formation_energy_eV_per_atom": -1.907, "band_gap_eV": 2.19, "least_direct_gap_eV": 2.22, "magnetic_order": "none"}, "measured": ["Measured at an unlisted temperature: a = 6.183 Å and c = 14.864 Å (Park and Woodward, International Journal of Inorganic Materials 2, 153, 2000; COD 1521722). The relaxed volume is 3.5% larger. In the measured cell, the relaxed fractional coordinates put every atom within 0.10 Å of its measured place."], "notes_on_the_results": {"notes": ["Relaxed Ba₃Bi₂TeO₉: space group P-3c1, 30 atoms in the primitive cell, 16.98 Å³ per atom, 7.18 g/cm³", "Neighbours: Ba1 has 9 O (3 at 2.74 and 6 at 3.08 Å) [3 more O at 3.52 Å]. Ba2 has 9 O (3 at 2.70, 3 at 3.14 and 3 at 3.15 Å) [3 more O at 3.59 Å]. Bi has 6 O (3 at 2.22 and 3 at 2.53 Å). Te has 6 O at 1.97 Å [TeO₆ octahedron]. O1 has 2 Bi at 2.22 Å (160° apart) and 3 Ba (1 at 2.74 and 2 at 3.14 Å). O2 has 1 Te at 1.97 Å, 1 Bi at 2.53 Å and 3 Ba (1 at 2.70, 1 at 3.08 and 1 at 3.15 Å). The shortest Ba–Bi distance is 3.73 Å.", "Formation energy: −1.907 eV per atom, from bcc Ba (space group Im-3m), rhombohedral Bi (space group R-3m), trigonal Te (space group P3_121) and O₂ molecules.", "Magnetism: no moments survive from a start with parallel spins.", "Band gap (PBE): 2.19 eV, indirect, from a point near k = (0.01, 0.24, 0.11) to a point near k = (0, 0.35, 0.31). At their nearest, the two edges' k-points lie 0.15 Å⁻¹ apart. The least direct gap is 2.22 eV, at a point near k = (0, 0.31, 0.28). Spin–orbit coupling, which is left out, may narrow this gap. In our tests on 266 insulators with bismuth, pooled over methods from PBE and r²SCAN to hybrids and G₀W₀, it took 0.45 eV off the gap in the median, and up to 1.7. Here k is in the reciprocal axes of the conventional cell."]}, "run_times": {"this_calculation": ["VASP, PBE single point, 2 runs (30 atoms): 93 s (9 k-points, spin-polarised, light settings) and 2.8 min (50 k-points) on 32 vCPUs (AMD EPYC).", "The learned potential PET-OMat, finite-difference Hessian to precondition DFT's relaxation (30 atoms): 19 s on 4 vCPUs (AMD EPYC).", "VASP, PBE relaxation (30 atoms, 9 k-points, 3 steps): 3.3 min on 32 vCPUs (AMD EPYC).", "VASP, PBE single point with band energies (30 atoms, 36 k-points, bands at 149 k-points): 20 min on 32 vCPUs (AMD EPYC).", "Together these used 15 vCPU-hours."]}}